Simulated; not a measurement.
{"formula": "BaAu2GaGe", "space_group": "I-4m2", "property": "Bader charges", "method": {"name": "r²SCAN, with Bader's analysis of the density", "program": "our DFT code", "known_error": "In our tests on over 100 crystals, our DFT code's and VASP's mean charges of an element differed by 0.01 e in the median, and by about 0.3 e at most, in perchlorates, where our DFT code's match a calculation with all the electrons."}, "notes": ["A Bader charge is not an oxidation state: in a salt it's usually smaller, and in an alloy it also counts how the atoms share the space.", "Our own script averages the atoms' charges, and gives any maximum of the density on a bond between two like atoms of a non-metal or metalloid to those atoms.", "Electrons between the atoms, as in an electride, count as an atom's unless the density has a maximum there.", "The values leave out spin–orbit coupling."], "structure": {"cell": {"a": 4.625, "c": 10.854}, "sites": [["Ba", "2a", 0, 0, 0], ["Au", "4e", 0, 0, 0.3653], ["Ga", "2c", 0, 0.5, 0.25], ["Ge", "2d", 0, 0.5, 0.75]], "relaxed_in": "r²SCAN", "starting_structure": "a calculated one from the Alexandria database"}, "values": {"mean_charges_e": {"Ba": 1.34, "Au": -0.93, "Ga": 0.38, "Ge": 0.14}, "mean_basin_volumes_Å3": {"Ba": 25.9, "Au": 26.9, "Ga": 17.2, "Ge": 19.3}}, "ground_state": {"method": "r²SCAN", "program": "our DFT code", "energy_above_hull_meV_per_atom": 38, "magnetic_order": "none"}, "run_times": {"this_property": ["Our DFT code, r²SCAN single point with Bader charges (5 atoms, 864 k-points): 35 s on 4 vCPUs (Intel Xeon)."]}}